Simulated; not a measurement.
{"formula": "BaCu2F8", "space_group": "P-1", "property": "Bader charges", "method": {"name": "r²SCAN, with Bader's analysis of the density", "program": "our DFT code", "known_error": "In our tests on over 100 crystals, our DFT code's and VASP's mean charges of an element differed by 0.01 e in the median, and by about 0.3 e at most, in perchlorates, where our DFT code's match a calculation with all the electrons."}, "notes": ["Sites are numbered by element in the order of the structure's list, and are given only where an element's atoms differ by 0.05 e or more.", "A Bader charge is not an oxidation state: in a salt it's usually smaller, and in an alloy it also counts how the atoms share the space.", "Our own script averages the atoms' charges, and gives any maximum of the density on a bond between two like atoms of a non-metal or metalloid to those atoms.", "The remaining notes are on the crystal's structure and ground state.", "r²SCAN can choose the wrong magnetic order, or give one to a crystal that really has none."], "caution": "The crystal's structure or ground state is in some doubt; see the notes after the results.", "values": {"mean_charges_e": {"Ba": 1.79, "Cu": 1.74, "F": -0.66}, "charges_of_unlike_sites_e": {"F1": -0.71, "F2": -0.67, "F3": -0.62, "F4": -0.62}, "mean_basin_volumes_Å3": {"Ba": 24.7, "Cu": 7.2, "F": 13.6}}, "structure": {"cell": {"a": 4.654, "b": 6.188, "c": 5.861, "alpha": 75.57, "beta": 70.88, "gamma": 89.7}, "sites": [["Ba", "1a", 0, 0, 0], ["Cu", "2i", 0.4943, 0.492, 0.2539], ["F", "2i", 0.3964, 0.7887, 0.1985], ["F", "2i", 0.3857, 0.7926, 0.7049], ["F", "2i", 0.2279, 0.4198, 0.0862], ["F", "2i", 0.2287, 0.4171, 0.5974]], "relaxed_in": "r²SCAN", "starting_structure": "a calculated one from the Alexandria database"}, "ground_state": {"method": "r²SCAN", "program": "our DFT code", "energy_above_hull_meV_per_atom": 59, "magnetic_order": "ferromagnetic", "kind_of_order_is_decided_in_this_method": false}, "notes_on_the_results": {"notes": ["The basins leave out 4% of the cell, where the density is under 0.001 electrons per bohr³.", "The remaining notes are on the crystal's structure and ground state.", "The crystal's relaxation moved far from the starting structure.", "The magnetic order is undecided, since the lowest states are too close to rank with confidence.", "The gap depends on the order: in r²SCAN and on the same k-points, another state, with opposed spins and no net moment, has a gap that is 0.05 eV wider.", "Without a U, the gap in r²SCAN of a compound with moments on an open d shell can be several times too narrow."]}, "run_times": {"this_property": ["Our DFT code, r²SCAN single point with Bader charges (11 atoms, 288 k-points, spin-polarised): 32 s on 16 vCPUs (Intel Xeon)."]}}